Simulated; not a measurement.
{"formula": "Ag2SnF6", "space_group": "P2_1/c", "property": "spin–orbit splittings at the band edges", "method": {"name": "r²SCAN with spin–orbit coupling", "program": "dft", "known_error": "In our tests on 11 semiconductors with no atom heavier than tellurium, r²SCAN's split-off energies were typically 5% under the measured ones (in Carrier and Wei, arXiv:cond-mat/0403409), while its gaps are usually too narrow, and its spin splittings have had only one test against measurement (Sakano et al., arXiv:1205.3005)."}, "notes": ["The bands, and so the gap, were made self-consistent with spin–orbit coupling, with no atom moved.", "The crystal has an inversion, which with time reversal keeps every level twofold, so no band's spins are split.", "Coordinates of k are in the reciprocal axes of the conventional cell.", "The remaining notes are on the crystal's structure and ground state.", "r²SCAN puts Cu's and Ag's filled d levels too high, so such a compound's gap is typically 1 to 2 eV too narrow, and can close."], "structure": {"cell": {"a": 5.935, "b": 5.987, "c": 9.615, "beta": 119.24}, "sites": [["Ag", "4e", 0.3228, 0.0716, 0.7737], ["Sn", "2a", 0, 0, 0], ["F", "4e", 0.0396, 0.0976, 0.2067], ["F", "4e", 0.2439, 0.7498, 0.6053], ["F", "4e", 0.3043, 0.1837, 0.0414]], "relaxed_in": "r²SCAN", "starting_structure": "a calculated one from the Alexandria database"}, "values": {"r²SCAN_gap_without_the_coupling_eV": 2.04, "r²SCAN_gap_with_the_coupling_eV": 1.95, "valence_top_at": "zone-boundary point k = (0.5, 0, 0)", "conduction_bottom_at": "Γ", "valence_spin_splitting_meV": 0, "valence_spin_splitting_coefficient_α_eV_Å": 0, "conduction_spin_splitting_meV": 0, "conduction_spin_splitting_coefficient_α_eV_Å": 0}, "ground_state": {"method": "r²SCAN", "program": "dft", "energy_above_hull_meV_per_atom": 23, "magnetic_order": "none"}, "notes_on_the_results": {"notes": ["Without the coupling, neither edge is a threefold level that lies clear of the other bands, so no split-off energy is given.", "The remaining notes are on the crystal's structure and ground state.", "The crystal lies 23 meV per atom above another structure of this formula, one from our own calculations in space group C2/m."]}, "run_times": {"this_property": ["r²SCAN+SOC single point with band energies (18 atoms, 36 k-points, with a search for the band edges over many further k-points): 14 s on 16 vCPUs (AMD EPYC)."]}}